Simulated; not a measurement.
{"formula": "Sr3CoRuO6", "space_group": "C2/c", "property": "vacancy", "of": {"defect": "Sr vacancy", "site": ["Sr", "4e", 0, 0.1148, 0.25], "charge": 0}, "method": {"name": "r²SCAN+U (U = 2.3 eV on Co) supercell, relaxed in a fixed cell", "program": "dft", "known_error": ""}, "notes": ["It is in an antiferromagnetic supercell of 88 atoms that repeats every 11.1 Å.", "In the compound the chemical potential of Sr is at most its element's, and wherever it is lower, the vacancy costs less by as much.", "Only the neutral defect was calculated, though in a crystal with a gap a charged one may cost less.", "An element's sites are numbered in the order in which the structure lists them.", "The remaining notes are on the crystal's structure and ground state.", "r²SCAN+U can choose the wrong magnetic order, or give one to a crystal that really has none.", "With a U, an order of the d orbitals can distort a crystal far more than it really does."], "caution": "Some of these results are doubtful; see the notes after them.", "structure": {"cell": {"a": 9.116, "b": 9.638, "c": 6.794, "beta": 92.68}, "sites": [["Sr", "4e", 0, 0.1148, 0.25], ["Sr", "8f", 0.1832, 0.4323, 0.3897], ["Co", "4e", 0, 0.7637, 0.25], ["Ru", "4c", 0.25, 0.25, 0], ["O", "8f", 0.0695, 0.3484, 0.0544], ["O", "8f", 0.1224, 0.0868, 0.9082], ["O", "8f", 0.2145, 0.3141, 0.7142]], "relaxed_in": "r²SCAN+U (U = 2.3 eV on Co)", "starting_structure": "a calculated one from the Materials Project"}, "values": {"formation_energy_with_its_atom_put_in_its_element_eV": 5.73, "element_as": "fcc Sr (space group Fm-3m, ferromagnetic in r²SCAN, unlike the real metal; the moments lower that metal by about 8 meV per Sr atom)", "change_of_net_moment_muB": 0.1}, "ground_state": {"method": "r²SCAN+U", "program": "dft", "energy_above_hull_meV_per_atom": 0, "magnetic_order": "antiferromagnetic"}, "notes_on_the_results": {"notes": ["Of the sites that DFT relaxed, the cheapest is Sr1.", "Relaxing moves the nearest atoms: 8 O by 0.09 Å outwards on average.", "The crystal's gap in r²SCAN+U is 0.70 eV, and the vacancy leaves 3.0 empty states in it, about 0.2 eV above the valence band (from 0.0 to 0.4 eV in this cell). Further empty levels lie down to about 0.2 eV under the conduction band.", "If Sr's charge in the crystal is +2, as was assumed, its vacancy leaves two holes. A U can hold them on single atoms, so relaxations were started with them on chosen atoms, and with none chosen. In the lowest, no single atom with a U takes up much of them. Every start ended in that state. No start put a lone hole on a single anion. Other placements may be lower.", "A learned potential (PET-OMat) gave DFT its first guesses, and found no other low minimum by pushing the atoms around this vacancy. Two further starting structures for DFT, on one of the sites, had a new bond between two of the vacancy's anions. Those gave no clearly lower form. Also relaxed: Sr2, 0.06 eV higher (its largest move is O's 0.19 Å); another Sr2, 0.07 eV higher (its largest move is O's 0.19 Å).", "The remaining notes are on the crystal's structure and ground state.", "The crystal's relaxation began in space group R-3c with 22 atoms in the primitive cell, and didn't keep that symmetry.", "The crystal has moments on Ru, which has no U, and in our tests on such compounds the gap in r²SCAN+U was typically a third of HSE06's.", "The ground state leaves out spin–orbit coupling, which is strong on Ru, and can change or remove the moments, and with them the order and any gap."]}, "run_times": {"this_property": ["The learned potential PET-OMat, relaxations of a supercell with a vacancy (87 atoms, 3 defect positions): 1.8 min on 16 vCPUs (AMD EPYC).", "r²SCAN+U relaxation in a fixed cell, 16 runs (8 k-points, spin-polarised): from 2.6 min (87 atoms, 8 steps) to 9.8 min (87 atoms, 14 steps) on 16 vCPUs, summing to 96 min.", "r²SCAN+U single point, 5 runs (spin-polarised): from 60 s (44 atoms, 72 k-points) to 7.0 min (87 atoms, 36 k-points) on 16 vCPUs, summing to 22 min.", "Together these used 32 vCPU-hours.", "Its runs, timed or not, include those on the perfect crystal, but not any shared ones behind its element's energy."]}}